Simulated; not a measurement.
{"formula": "LaRh4Bi", "space_group": "F-43m", "property": "electric field gradients and quadrupole couplings", "method": {"name": "r²SCAN", "program": "dft", "known_error": "In our tests on 74 crystals, 83 quadrupole couplings of various elements lay typically 10% from the measured ones, and within 25% four times in five, though small ones can be far off."}, "notes": ["The gradients are for atoms at rest. Vzz is the tensor's principal value of largest size.", "Spin–orbit coupling is left out, which can move the gradients at and beside Bi. In our tests it moved some heavy elements' by next to nothing, and Bi's in Bi₂Se₃ by over half."], "structure": {"cell": {"a": 7.607}, "sites": [["La", "4a", 0, 0, 0], ["Rh", "16e", 0.6237, 0.6237, 0.6237], ["Bi", "4c", 0.25, 0.25, 0.25]], "relaxed_in": "r²SCAN", "starting_structure": "a calculated one from the Alexandria database"}, "values": {"sites": {"La": {"Vzz_1e21_V_per_m2": 0.0}, "Rh": {"Vzz_1e21_V_per_m2": -5.07, "asymmetry": 0.0, "Vzz_axis": "along ⟨111⟩"}, "Bi": {"Vzz_1e21_V_per_m2": 0.0}}}, "ground_state": {"method": "r²SCAN", "program": "dft", "energy_above_hull_meV_per_atom": 101, "magnetic_order": "none"}, "notes_on_the_results": {"notes": ["Among the atoms of Rh, Vzz lies along 4 different directions.", "By Löwdin's projections, Rh's d orbitals hold 8.33 electrons, and dxy + dx²−y² − (dxz + dyz)/2 − dz² is +0.21, with z along the axis of Vzz. These counts move charge from anions to cations, so they compare only between sites with like neighbours, and to about 0.03 electron. A positive imbalance makes Vzz more positive, but uneven p orbitals, which aren't counted, often outweigh it.", "The remaining notes are on the crystal's structure and ground state.", "Spin–orbit coupling takes the ground state's density of states at the Fermi level from 0.48 to 0.61 per eV per atom."]}, "run_times": {"this_property": ["r²SCAN single point with electric field gradients, 2 runs (6 atoms): 20 s (12×12×12 k-mesh) and 29 s (15×15×15 k-mesh) on 4 vCPUs (AMD EPYC).", "r²SCAN single point (6 atoms, 9×9×9 k-mesh): 12 s on 4 vCPUs (AMD EPYC).", "Together these used 4.1 vCPU-minutes."]}}